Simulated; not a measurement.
{"formula": "C29H28O4", "space_group": "I-4", "property": "spin–orbit splittings at the band edges", "method": {"name": "r²SCAN with spin–orbit coupling", "program": "dft", "known_error": "In our tests on 11 semiconductors with no atom heavier than tellurium, r²SCAN's split-off energies were typically 5% under the measured ones (in Carrier and Wei, arXiv:cond-mat/0403409), while its gaps are usually too narrow, and its spin splittings have had only one test against measurement (Sakano et al., arXiv:1205.3005)."}, "notes": ["The bands, and so the gap, were made self-consistent with spin–orbit coupling, with no atom moved.", "Coordinates of k are in the reciprocal axes of the conventional cell.", "The remaining notes are on the crystal's structure and ground state.", "In a crystal of molecules, the gap in r²SCAN+rVV10 was typically 35 to 45% narrower than by G₀W₀ in our tests."], "structure": {"cell": {"a": 11.84, "c": 8.614}, "sites": [["C", "2a", 0, 0, 0], ["C", "8g", 0.0116, 0.3611, 0.4354], ["C", "8g", 0.014, 0.2824, 0.3154], ["C", "8g", 0.0199, 0.1046, 0.1], ["C", "8g", 0.0697, 0.8004, 0.3095], ["C", "8g", 0.0727, 0.6414, 0.5477], ["C", "8g", 0.1554, 0.8028, 0.4206], ["C", "8g", 0.1567, 0.7237, 0.5393], ["H", "8g", 0.0298, 0.179, 0.0257], ["H", "8g", 0.077, 0.425, 0.4393], ["H", "8g", 0.0808, 0.2865, 0.2296], ["H", "8g", 0.074, 0.5796, 0.6407], ["H", "8g", 0.0967, 0.094, 0.1695], ["H", "8g", 0.1312, 0.2185, 0.5864], ["H", "8g", 0.2233, 0.7266, 0.6257], ["O", "8g", 0.0751, 0.8825, 0.1997]], "relaxed_in": "r²SCAN+rVV10", "starting_structure": "a measured one from the Crystallography Open Database"}, "values": {"r²SCAN_gap_without_the_coupling_eV": 4.02, "r²SCAN_gap_with_the_coupling_eV": 4.02, "valence_top_at": "zone-boundary point k = (0.5, 0, 0.5)", "conduction_bottom_at": "near k = (0.02, 0, 0.56)", "valence_spin_splitting_meV": 0, "valence_spin_splitting_coefficient_α_eV_Å": "under 0.05", "conduction_spin_splitting_meV": 0}, "ground_state": {"method": "r²SCAN+rVV10", "program": "dft", "energy_above_hull_meV_per_atom": 198, "magnetic_order": "none"}, "notes_on_the_results": {"notes": ["Without the coupling, neither edge is a threefold level that lies clear of the other bands, so no split-off energy is given.", "Spins at the valence edge: the band's two branches lie within 1 meV of each other. Near the zone-boundary point k = (0.5, 0, 0.5) they have no splitting that is linear in k, or one with a coefficient under 0.05 eV Å.", "Spins at the conduction edge: the band's two branches lie within 1 meV of each other. The edge is a valley away from the k-points at which time reversal makes them meet, so it has no linear coefficient."]}, "run_times": {"this_property": ["r²SCAN single point, 2 runs (61 atoms): 15 s (96 k-points) and 16 s (3×3×3 k-mesh) on 16 vCPUs (Intel Xeon).", "r²SCAN single point with band energies, 3 runs (61 atoms, 3×3×3 k-mesh): from 24 s (bands at 15 k-points) to 43 s (bands at 39 k-points) on 16 vCPUs (Intel Xeon), summing to 97 s.", "r²SCAN+SOC single point with band energies (61 atoms, 3×3×3 k-mesh, with a search for the band edges over many further k-points): 2.1 min on 16 vCPUs (Intel Xeon).", "Together these used 67 vCPU-minutes."]}}